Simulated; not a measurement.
{"formula": "C32H32N2O4Zn", "space_group": "C2", "property": "spin–orbit splittings at the band edges", "method": {"name": "r²SCAN with spin–orbit coupling", "program": "dft", "known_error": "In our tests on 11 semiconductors with no atom heavier than tellurium, r²SCAN's split-off energies were typically 5% under the measured ones (in Carrier and Wei, arXiv:cond-mat/0403409), while its gaps are usually too narrow, and its spin splittings have had only one test against measurement (Sakano et al., arXiv:1205.3005)."}, "notes": ["The bands, and so the gap, were made self-consistent with spin–orbit coupling, with no atom moved.", "Coordinates of k are in the reciprocal axes of the conventional cell.", "The remaining notes are on the crystal's structure and ground state.", "In a crystal of molecules, the gap in r²SCAN+rVV10 was typically 35 to 45% narrower than by G₀W₀ in our tests."], "caution": "The crystal's structure or ground state is in some doubt; see the notes after the results.", "structure": {"cell": {"a": 17.445, "b": 8.312, "c": 12.057, "beta": 132.54}, "sites": [["N", "4c", 0.1338, -0.0091, 0.1448], ["H", "4c", 0.0538, 0.9111, 0.6151], ["H", "4c", -0.0074, 0.3435, 0.3238], ["H", "4c", 0.0616, 0.5577, 0.2692], ["H", "4c", 0.0635, 0.6796, 0.4591], ["H", "4c", 0.0556, 0.6663, -0.0103], ["H", "4c", 0.0936, 0.2573, 0.5882], ["H", "4c", 0.1657, 1.0212, 0.8679], ["H", "4c", 0.129, 0.4402, 0.1886], ["H", "4c", 0.1678, 0.3977, 0.0881], ["H", "4c", 0.1705, 0.551, 0.7296], ["H", "4c", 0.2439, 0.1369, 0.0891], ["H", "4c", 0.1802, 0.4675, 0.8736], ["H", "4c", 0.2273, 0.8032, 0.1792], ["H", "4c", 0.2445, 0.9018, 0.3585], ["H", "4c", 0.2662, 0.8049, 0.7337], ["H", "4c", 0.2391, 0.4191, 0.4471], ["Zn", "2a", 0, 0.107, 0], ["C", "4c", -0.0126, 0.6604, 0.7605], ["C", "4c", 0.013, 0.728, 0.3456], ["C", "4c", 0.052, 0.8572, 0.6951], ["C", "4c", 0.0519, 0.2512, 0.3753], ["C", "4c", 0.0529, 0.7219, 0.9057], ["C", "4c", 0.0665, 0.1794, 0.284], ["C", "4c", 0.1162, 0.9201, 0.84], ["C", "4c", 0.1176, 0.8532, 0.9472], ["C", "4c", 0.1078, 0.2037, 0.5216], ["C", "4c", 0.1459, 0.0589, 0.3541], ["C", "4c", 0.176, 0.9792, 0.2833], ["C", "4c", 0.1838, 0.0828, 0.5883], ["C", "4c", 0.1906, 0.911, 0.1086], ["C", "4c", 0.2029, 0.013, 0.5054], ["C", "4c", 0.1954, 0.4147, 0.1997], ["C", "4c", 0.2243, 0.5233, 0.8496], ["O", "4c", 0.0083, 0.2266, 0.1449], ["O", "4c", 0.2334, 0.0454, 0.7337]], "relaxed_in": "r²SCAN+rVV10", "starting_structure": "a measured one from the Crystallography Open Database"}, "values": {"r²SCAN_gap_without_the_coupling_eV": 2.18, "r²SCAN_gap_with_the_coupling_eV": 2.18, "valence_top_at": "zone-boundary point k = (0, 0, 0.5)", "conduction_bottom_at": "near k = (0, 0.38, 0)", "valence_spin_splitting_meV": 0, "valence_spin_splitting_coefficient_α_eV_Å": "under 0.05", "conduction_spin_splitting_meV": 0}, "ground_state": {"method": "r²SCAN+rVV10", "program": "dft", "energy_above_hull_meV_per_atom": 184, "magnetic_order": "none"}, "notes_on_the_results": {"notes": ["Without the coupling, neither edge is a threefold level that lies clear of the other bands, so no split-off energy is given.", "Spins at the valence edge: the band's two branches lie within 1 meV of each other. Near the zone-boundary point k = (0, 0, 0.5) they have no splitting that is linear in k, or one with a coefficient under 0.05 eV Å.", "Spins at the conduction edge: the band's two branches lie within 1 meV of each other. The edge is a valley away from the k-points at which time reversal makes them meet, so it has no linear coefficient.", "The remaining notes are on the crystal's structure and ground state.", "The crystal's relaxation moved far from the starting structure.", "Its volume ends 8% smaller than in the measured structure from which it began. The calculation leaves out thermal and zero-point expansion."]}, "run_times": {"this_property": ["r²SCAN single point, 2 runs (71 atoms): 16 s (18 k-points) and 21 s (72 k-points) on 16 vCPUs.", "r²SCAN single point with band energies, 2 runs (71 atoms, 18 k-points): 24 s (bands at 47 k-points) and 42 s (bands at 25 k-points) on 16 vCPUs.", "r²SCAN+SOC single point with band energies (71 atoms, 18 k-points, with a search for the band edges over many further k-points): 92 s on 16 vCPUs (AMD EPYC).", "Together these used 52 vCPU-minutes."]}}